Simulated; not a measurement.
{"formula": "Y8ZnIn3", "space_group": "P6_3mc", "property": "orbital make-up of the electronic states", "method": {"name": "r²SCAN, with Löwdin's projections of the states", "program": "our DFT code", "known_error": "In our tests on 61 crystals, our DFT code and VASP agreed within 0.05 eV on a centre and 1 point on a share nine times in ten, but another choice of orbitals often changes a share by 10 to 60% of itself, and typically moves a centre by 0.1 eV, or by 0.3 for an early metal's d and 0.7 for a metal's p."}, "notes": ["Our DFT code projects the states on free atoms' orbitals, made orthogonal by Löwdin's method, and our own script averages over energy, so counts and shares are approximate.", "A shell's centre is the mean energy of the middle 80% of its filled states, over all its element's atoms, and its marks are the means around their 10% and 90% points. Its count includes its share of the bonds, so a formally empty shell has one too.", "In our tests against measurement (in arXiv:1505.05245 and arXiv:2007.11150), r²SCAN put the d states of Zn and Cd 1.6 to 3.2 eV too high.", "Energies are from the Fermi level, and states are counted down to −17 eV. A shell may have gaps between its marks, so its centre is a mean and needn't be a level. Weight in a distant band can pull a mark far out, and the centre too.", "Densities of states are of both spins, and are converged to about 5%, except beside narrow peaks and in dips. Those at the Fermi level are averaged over about 0.1 eV, so beside a steep edge they take in its tail.", "The rest of the states lies in shells that aren't named, such as most elements' outer s, or in no orbital, as between the atoms. Most metals' empty p shells aren't projected on, so their neighbours' counts and shares take in part of that weight.", "The d shell of Y is wide enough to take in part of the neighbours' states, so its weight in the filled states and at the Fermi level can be too high.", "These states are calculated without spin–orbit coupling, which would split In 5p.", "The remaining notes are on the crystal's structure and ground state.", "r²SCAN can give a metal moments that are too large, or that the real one lacks, and can choose the wrong order."], "structure": {"cell": {"a": 10.651, "c": 6.829}, "sites": [["Y", "2a", 0, 0, 0], ["Y", "2b", "1/3", "2/3", 0.1295], ["Y", "6c", 0.171, 0.829, 0.7656], ["Y", "6c", 0.4766, 0.5234, 0.485], ["Zn", "2b", "1/3", "2/3", 0.7034], ["In", "6c", 0.1661, 0.8339, 0.2471]], "relaxed_in": "r²SCAN", "starting_structure": "a guess, made by putting other elements into another crystal's structure, and relaxing or resizing it with learned potentials"}, "values": {"filled_shells": {"Y 4d": {"electrons_per_atom": 2.1, "centre_eV": -1.45, "lower_mark_eV": -4.3, "upper_mark_eV": -0.3}, "Zn 3d": {"electrons_per_atom": 9.9, "centre_eV": -7.19, "lower_mark_eV": -7.2, "upper_mark_eV": -7.1}, "In 5s": {"electrons_per_atom": 1.2, "centre_eV": -5.8, "lower_mark_eV": -6.5, "upper_mark_eV": -4.1}, "In 5p": {"electrons_per_atom": 2.6, "centre_eV": -1.76, "lower_mark_eV": -3.2, "upper_mark_eV": -0.7}}, "states_at_the_fermi_level_per_eV_per_atom": 0.58, "mean_states_per_eV_per_atom_in_ranges_from_the_fermi_level": {"−1.5 to 0 eV": 0.84, "−0.3 to 0 eV": 0.6, "0 to 0.3 eV": 0.77, "0 to 1.5 eV": 1.02}, "shares_at_the_fermi_level_percent": {"Y 4d": 83, "In 5p": 9, "the rest": 8}, "states_at_the_fermi_level_per_eV_per_atom_of_its_element": {"Y 4d": 0.71, "Zn 3d": 0.016, "In 5s": 0.01, "In 5p": 0.2}}, "ground_state": {"method": "r²SCAN", "program": "our DFT code", "energy_above_hull_meV_per_atom": 0, "magnetic_order": "ferromagnetic"}, "notes_on_the_results": {"notes": ["Within 1.5 eV of the Fermi level the density of states, per eV and atom and averaged over about 0.1 eV, is highest (1.29) at −1.00 eV. It stays above half of that from −1.83 to −0.58 eV, which reaches beyond those 1.5 eV. Within 1.5 eV of the Fermi level it is lowest (0.51) at −0.45 eV."]}, "run_times": {"this_property": ["Our DFT code, r²SCAN single point with density of states, 2 runs (24 atoms, 80 k-points, 490-point k-mesh for the density of states, spin-polarised): 4.3 to 6.1 min each on 16 vCPUs (AMD EPYC)."]}}